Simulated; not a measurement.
{"formula": "CaMgIn6", "space_group": "P-6m2", "property": "electric field gradients and quadrupole couplings", "method": {"name": "r²SCAN", "program": "dft", "known_error": "In our tests on 74 crystals, 83 quadrupole couplings of various elements lay typically 10% from the measured ones, and within 25% four times in five, though small ones can be far off."}, "notes": ["The gradients are for atoms at rest. Vzz is the tensor's principal value of largest size. A coupling is the size of eQVzz/h, for the isotope's tabulated quadrupole moment Q (Stone, IAEA, INDC(NDS)-0833, 2021). A site's number counts its element's sites in the structure's order.", "Spin–orbit coupling is left out, which can move the gradients at and beside In. In our tests it moved some heavy elements' by next to nothing, and Bi's in Bi₂Se₃ by over half."], "caution": "Some of these results are doubtful; see the notes after them.", "structure": {"cell": {"a": 6.561, "c": 5.413}, "sites": [["Ca", "1a", 0, 0, 0], ["Mg", "1d", "1/3", "2/3", 0.5], ["In", "3j", 0.499, 0.501, 0], ["In", "3k", 0.8278, 0.1722, 0.5]], "relaxed_in": "r²SCAN", "starting_structure": "a calculated one from the Alexandria database"}, "values": {"sites": {"Ca": {"Vzz_1e21_V_per_m2": 1.22, "asymmetry": 0.0, "isotope": "43Ca", "quadrupole_coupling_size_MHz": 1.2, "highest_NQR_line_MHz": 0.257}, "Mg": {"Vzz_1e21_V_per_m2": 0.1, "asymmetry": 0.0, "isotope": "25Mg", "quadrupole_coupling_size_MHz": 0.459, "highest_NQR_line_MHz": 0.138}, "In1": {"Vzz_1e21_V_per_m2": -5.82, "asymmetry": 0.27, "Vzz_axis": "at right angles to c (towards a neighbouring Ca)", "isotope": "115In", "quadrupole_coupling_size_MHz": 109, "highest_NQR_line_MHz": 18.0}, "In2": {"Vzz_1e21_V_per_m2": -1.25, "asymmetry": 0.0, "Vzz_axis": "along c", "isotope": "115In", "quadrupole_coupling_size_MHz": 23.4, "highest_NQR_line_MHz": 3.9}}}, "ground_state": {"method": "r²SCAN", "program": "dft", "energy_above_hull_meV_per_atom": 62, "magnetic_order": "none"}, "notes_on_the_results": {"notes": ["At In2, a coarser mesh of k-points changes the gradient by 12%.", "By Löwdin's projections, In1's p orbital along the axis of Vzz holds 0.74 electrons, and the two across it 0.66 each on average; In2's p orbital along the axis of Vzz holds 0.66 electrons, and the two across it 0.69 each on average. These counts move charge from anions to cations, so they compare only between sites with like neighbours, and to about 0.03 electron. In our tests an imbalance of under 0.2 electron followed the gradient poorly.", "At Ca and Mg, a coarser mesh of k-points may change the gradient by up to a quarter, or by 0.04 × 10²¹ V/m² where it is small.", "The remaining notes are on the crystal's structure and ground state.", "Another structure of this formula, one from Alexandria in space group P4/mmm, lies 28 meV per atom below the crystal."]}, "run_times": {"this_property": ["r²SCAN single point with electric field gradients (8 atoms, 2,535 k-points): 26 s on 16 vCPUs (Intel Xeon).", "r²SCAN single point with electric field gradients (8 atoms, 1,200 k-points): 54 s on 4 vCPUs (Intel Xeon).", "r²SCAN single point (8 atoms, 640 k-points): 29 s on 4 vCPUs (Intel Xeon).", "Together these used 12 vCPU-minutes."]}}